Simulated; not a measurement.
{"formula": "KPaO2Se", "space_group": "P4mm", "property": "Bader charges", "method": {"name": "r²SCAN, with Bader's analysis of the density", "program": "our DFT code", "known_error": "In our tests on over 100 crystals, our DFT code's and VASP's mean charges of an element differed by 0.01 e in the median, and by about 0.3 e at most, in perchlorates, where our DFT code's match a calculation with all the electrons."}, "notes": ["A Bader charge is not an oxidation state: in a salt it's usually smaller, and in an alloy it also counts how the atoms share the space.", "Our own script averages the atoms' charges, and gives any maximum of the density on a bond between two like atoms of a non-metal or metalloid to those atoms.", "The values leave out spin–orbit coupling.", "The remaining notes are on the crystal's structure and ground state.", "Few compounds of Pa have been made, so a missing competing phase is likelier than usual.", "Where empty 5f levels set the gap, that in r²SCAN can be far narrower than a hybrid functional's, and we haven't tested it against measurement.", "With spin–orbit coupling a gap in r²SCAN is usually too narrow, so it needn't be nearer the real one than the gap without."], "structure": {"cell": {"a": 4.304, "c": 5.74}, "sites": [["K", "1a", 0, 0, 0], ["Pa", "1b", 0.5, 0.5, 0.3869], ["O", "2c", 0.5, 0, 0.3571], ["Se", "1b", 0.5, 0.5, 0.8764]], "relaxed_in": "r²SCAN", "starting_structure": "a calculated one from the Alexandria database"}, "values": {"mean_charges_e": {"K": 0.8, "Pa": 2.79, "O": -1.21, "Se": -1.16}, "mean_basin_volumes_Å3": {"K": 18.7, "Pa": 17.7, "O": 16.9, "Se": 35.7}}, "ground_state": {"method": "r²SCAN", "program": "our DFT code", "energy_above_hull_meV_per_atom": 62, "magnetic_order": "none"}, "run_times": {"this_property": ["Our DFT code, r²SCAN single point with Bader charges (5 atoms, 360 k-points): 16 s on 4 vCPUs (Intel Xeon)."]}}